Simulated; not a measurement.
{"formula": "SrHfO3", "space_group": "Pm-3m", "property": "dielectric response", "method": {"name": "r²SCAN perturbation theory, at 0 K", "program": "dft", "known_error": "In our tests against measurements, in r²SCAN, electronic permittivities under 5, in transition metals' compounds, were typically 10% off (4 crystals)."}, "notes": ["The indices and the reflectance, at normal incidence, hold well below the gap and above the vibrations, and the polarisability is by Clausius and Mossotti's relation.", "Tensors have x along a and y in the plane of a and b, and a Born tensor is that of the atom at its site's listed position, with a row for each direction of the field.", "The listed frequencies are harmonic, at Γ and transverse, with each degenerate set given once, and a negative one is imaginary. Stability away from Γ wasn't calculated.", "The values leave out spin–orbit coupling.", "The remaining notes are on the crystal's structure and ground state.", "The gap in r²SCAN is typically 20 to 30% too narrow, by our tests."], "caution": "Some of these results are doubtful; see the notes after them.", "values": {"static_permittivity": null, "electronic_permittivity": 4.06, "ionic_permittivity": null, "refractive_index": 2.02, "principal_refractive_indices": [2.016, 2.016, 2.016], "birefringence": 0.0, "reflectance_below_the_gap": 0.113, "electronic_polarisability_Å3_per_formula_unit": 8.43, "static_permittivity_tensor": null, "electronic_permittivity_tensor": [[4.06, 0, 0], [0, 4.06, 0], [0, 0, 4.06]], "born_charges_e": [{"site": "Sr", "mean": 2.55}, {"site": "Hf", "mean": 5.68}, {"site": "O", "mean": -2.74, "tensor": [[-4.54, 0, 0], [0, -1.84, 0], [0, 0, -1.84]]}], "infrared_active_frequencies_cm-1": [-14, 193, 589], "permittivity_that_each_adds": null, "other_optical_frequencies_cm-1": [150], "highest_polar_longitudinal_frequency_cm-1": 758}, "structure": {"cell": {"a": 4.118}, "sites": [["Sr", "1a", 0, 0, 0], ["Hf", "1b", 0.5, 0.5, 0.5], ["O", "3c", 0, 0.5, 0.5]], "relaxed_in": "r²SCAN", "starting_structure": "a calculated one from the Materials Project"}, "ground_state": {"method": "r²SCAN", "program": "dft", "energy_above_hull_meV_per_atom": 39, "magnetic_order": "none"}, "notes_on_the_results": {"notes": ["The static permittivity is too unsure to count as a result. A polar vibration, at 14i cm⁻¹, is too near zero to tell whether the crystal would distort, since for such a vibration a real frequency under 30 cm⁻¹ can't be told from an imaginary one. From the electrons and the real vibrations alone, the static permittivity would be 17.4.", "The lowest optical vibration's kinetic energy is 58% Sr and 37% O, and the highest one's 98% O.", "The structure's symmetry forbids piezoelectricity.", "The remaining notes are on the crystal's structure and ground state.", "The crystal lies 39 meV per atom above another structure of this formula, one from the Materials Project in space group Pnma."]}, "run_times": {"this_property": ["r²SCAN DFPT Γ-point phonons, permittivity and Born charges with their ground state (5 atoms, 128 k-points, 128-point k-mesh for the field's response in a reduced basis): 1.8 min on 4 vCPUs (AMD EPYC)."]}}